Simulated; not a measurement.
{"material": "amorphous SiO₂/largely crystalline HfO₂ with an oxide layer of 75% Pa and 25% Eu", "family": "dipole layers between amorphous silica and largely crystalline hafnia", "design": {"dopant": "Pa", "codopant": "Eu", "share": 25}, "added_cations_1e14_per_cm2": {"Eu": 1.81, "Pa": 5.44}, "method": "Learned potentials made this structure. NEP89 quenched the two films, and PET-MAD relaxed them, and then, with every mass set to 25 u, melted the middle of the stack at 5000 K, held it at 3200 K for 4.5 ps, cooled it to 1400 K in 9 ps and then to 100 K, and relaxed it. r²SCAN in VASP at 420 eV (PAW, Γ point, dipole correction) then relaxed it for up to 12 steps, towards 0.12 eV/Å. Atoms tagged 0 stayed where the potentials put them, and those tagged 2 moved as one body. A threshold shift is the vacuum step of a blank, which is the same stack with a layer of HfO₂, less this stack's. The learned potential is poor for open 4f shells, so it melted Y in place of Eu, and only the DFT relaxation tells the two apart. There Eu is trivalent, with its 4f electrons held in the core, so their levels are left out of the gap. Our DFT code has no PAW file of Eu, Gd or Yb with 4f in the core, so VASP calculated these cells. The undoped ones are our DFT code's.", "check_against_measurements": "This method missed its check: for six elements, differences between mean shifts were 0.32 V off, where 0.25 was allowed and predicting no change gives 0.44. That supports a large change's direction, and not its size. The other quantities are unchecked. No measured shift was compared for Eu. No measured shift was compared for Pa.", "limits": "There is no silicon channel, gate metal or fixed charge, and the layer was put at the interface by hand. The potentials have no explicit long-range electrostatics. PET-MAD's energies favour large dipoles more than r²SCAN's do, so it probably exaggerates differences between layers. The slab's free faces can set its gap. The melt's height is fixed by an assumed volume for each oxide, which the added thickness mostly repeats.", "note": "This is one small glass. Its step scatters from glass to glass by 0.6 to 1.2 V, depending on the layer, so only the mean of many is a prediction. A state's shares are of its weight inside VASP's PAW spheres, and another division would give other shares.", "zero_of_the_shifts": "The blank only adds HfO₂ to HfO₂, which should shift nothing, yet its vacuum step lies 0.26 ± 0.05 V from that of the stack with no layer, for an unknown cause. So the zero of these shifts is unsure by about that much, and those from the blank were mostly more negative than the measured ones.", "threshold_shift_of_all_cells_V": {"mean": -0.34, "standard_error": 0.055, "cells": 128, "mean_from_the_stack_with_no_layer": -0.075}, "r2SCAN": {"vacuum_step_hafnia_less_silica_eV": -0.808, "slab_gap_eV": 2.93, "highest_filled_state_shares": {"O": 0.95, "Si": 0.0, "Hf": 0.05, "Pa": 0.0, "Eu": 0.0}, "lowest_empty_state_shares": {"O": 0.01, "Si": 0.0, "Hf": 0.01, "Pa": 0.98, "Eu": 0.0}, "threshold_shift_V": -0.108, "largest_force_left_eV_per_angstrom": 0.119, "dopants": {"Eu": {"effective_coordination_number": 4.62, "oxygen_bond_angstrom": 2.259, "share_of_its_oxygens_on_Si": 0.5, "share_of_its_oxygens_on_Hf": 0.2}, "Pa": {"effective_coordination_number": 5.21, "oxygen_bond_angstrom": 2.171, "share_of_its_oxygens_on_Si": 0.23, "share_of_its_oxygens_on_Hf": 0.54}}, "Si_O_Si_bridges": 43, "oxygens_on_one_Si": 10, "O_O_bonds": 0}, "structure_from_the_learned_potentials": {"cell_angstrom": [10.5, 10.5, 30.0], "elements": "O O O O O O O O O O Si O O Si O Si O Si Si Si O O Si O Si Si O O O O O O O O O Si Si Si Si O O O O Si Si Si Si O O O O O O Si O Si Si Si O Si Si O O O Si O O O O O O O O O Hf O O Hf O O O O Hf Hf O Hf Hf O O O O O O O Hf Hf Hf O O O Hf O O O O Hf O O O O O Hf Hf O O O O Hf O O O Hf Hf O O Hf Hf O O O Hf O Hf O O Hf Hf O Hf O Hf O O O O O O O O Pa Pa O O O O O Pa Pa O O O O O Eu O Pa Pa Eu O O", "tags": "11111101011001100110110011000111111010000000110010101101010001010100000021221212222211112112111112211221111222121222221121212211222221111121221111111111111111111111111111", "positions_angstrom": [[2.219, 5.68, 12.294], [4.643, 7.344, 13.428], [9.834, 10.146, 11.167], [1.517, 0.592, 10.076], [10.019, 4.549, 11.155], [0.345, 2.224, 11.574], [4.453, 9.65, 6.976], [9.518, 6.358, 16.538], [8.537, 1.467, 6.528], [8.872, 6.793, 11.156], [3.261, 4.655, 11.633], [7.376, 3.233, 5.215], [0.946, 4.693, 7.216], [3.582, 3.079, 14.059], [5.627, 10.439, 10.641], [6.876, 3.673, 9.138], [5.668, 2.308, 6.74], [5.368, 0.054, 12.218], [1.569, 2.2, 10.523], [7.638, 4.477, 6.256], [7.558, 4.678, 10.199], [6.949, 2.122, 9.673], [7.037, 1.801, 6.0], [3.736, 7.984, 9.035], [2.674, 0.126, 13.602], [0.058, 10.353, 9.737], [4.227, 7.091, 6.628], [0.634, 2.072, 6.808], [2.06, 8.692, 7.11], [9.786, 0.446, 13.872], [4.203, 4.004, 12.848], [4.037, 5.581, 10.492], [5.69, 1.525, 12.695], [8.474, 2.962, 12.63], [4.831, 2.754, 15.064], [10.15, 5.696, 7.24], [8.917, 7.095, 12.75], [1.544, 3.213, 7.546], [5.978, 0.838, 9.387], [6.539, 0.26, 5.623], [0.088, 8.867, 8.942], [5.784, 6.479, 8.605], [7.687, 3.846, 7.754], [4.573, 2.698, 7.866], [5.916, 7.824, 12.622], [4.766, 6.89, 9.812], [0.469, 8.68, 7.36], [9.09, 5.178, 6.115], [5.635, 7.567, 11.019], [5.279, 3.87, 8.78], [6.323, 9.407, 12.843], [10.352, 9.984, 6.584], [2.73, 3.169, 11.144], [10.263, 9.956, 12.739], [9.738, 0.863, 8.715], [10.005, 3.402, 12.325], [5.798, 6.813, 6.998], [9.013, 5.442, 10.258], [4.536, 1.378, 8.821], [9.944, 0.983, 7.114], [3.575, 8.362, 7.446], [4.5, 7.95, 17.678], [6.461, 5.6, 6.169], [2.685, 3.98, 15.023], [6.073, 9.755, 6.839], [3.844, 10.092, 12.585], [9.519, 5.755, 8.733], [6.605, 8.215, 6.687], [3.15, 3.108, 7.205], [6.627, 10.364, 8.255], [1.504, 2.949, 9.133], [10.481, 7.232, 6.843], [4.551, 1.47, 22.968], [2.686, 9.869, 15.016], [1.049, 8.191, 24.358], [1.046, 9.445, 22.775], [8.968, 2.07, 17.468], [6.298, 5.606, 23.257], [8.258, 3.915, 15.626], [1.051, 6.719, 22.97], [6.297, 4.231, 24.728], [8.045, 9.447, 22.775], [9.798, 5.608, 23.258], [4.551, 2.939, 24.359], [8.017, 0.044, 19.29], [1.033, 4.622, 20.419], [7.702, 5.968, 15.268], [9.78, 5.473, 21.158], [8.048, 6.722, 22.968], [7.348, 7.274, 13.248], [6.356, 5.121, 21.152], [1.052, 4.193, 22.778], [4.655, 5.667, 18.989], [6.22, 0.035, 21.078], [2.829, 6.849, 18.582], [1.059, 9.69, 20.601], [6.105, 1.211, 19.291], [2.8, 1.792, 24.785], [2.798, 4.232, 24.736], [9.191, 9.468, 16.643], [8.204, 4.298, 20.65], [9.794, 1.793, 24.785], [2.8, 7.043, 24.785], [6.017, 8.075, 20.203], [1.63, 8.201, 17.592], [6.254, 6.825, 18.172], [9.945, 8.405, 20.16], [6.298, 9.483, 24.733], [8.049, 1.474, 22.959], [4.549, 6.721, 22.966], [2.788, 0.094, 21.211], [9.796, 0.357, 23.258], [4.531, 4.362, 20.611], [6.297, 7.04, 24.784], [9.798, 7.042, 24.784], [4.555, 9.446, 22.773], [4.546, 4.194, 22.777], [2.798, 0.357, 23.258], [2.751, 8.209, 20.16], [0.549, 3.591, 16.545], [1.048, 1.469, 22.975], [4.394, 9.306, 20.683], [4.55, 8.191, 24.357], [5.272, 9.771, 15.316], [2.799, 9.484, 24.726], [8.049, 2.941, 24.354], [7.537, 3.619, 17.585], [5.737, 2.8, 17.767], [8.049, 4.199, 22.772], [6.303, 1.79, 24.782], [8.048, 8.191, 24.359], [9.797, 4.234, 24.729], [6.301, 0.354, 23.257], [2.804, 5.363, 21.164], [2.638, 3.713, 19.183], [7.845, 9.026, 20.5], [9.604, 1.371, 19.285], [2.75, 5.485, 17.033], [1.049, 2.942, 24.362], [6.202, 0.13, 17.446], [2.8, 5.604, 23.262], [9.794, 9.484, 24.73], [6.98, 7.68, 16.224], [7.826, 5.156, 18.884], [1.456, 6.956, 14.825], [7.666, 2.599, 19.657], [10.162, 3.158, 20.091], [9.916, 0.343, 21.168], [9.322, 5.98, 13.841], [7.304, 9.823, 15.794], [3.551, 3.534, 17.27], [4.351, 10.478, 19.057], [7.559, 1.376, 15.094], [6.434, 5.294, 16.803], [2.736, 1.734, 13.651], [7.978, 7.833, 18.712], [3.936, 9.99, 16.921], [10.049, 7.906, 17.977], [0.648, 0.146, 18.896], [3.175, 1.508, 16.967], [0.153, 3.6, 13.799], [1.427, 9.856, 12.805], [6.518, 5.012, 13.969], [2.578, 7.612, 13.181], [9.791, 8.416, 13.044], [6.716, 3.016, 13.856], [0.797, 5.214, 15.461], [9.74, 2.106, 15.353], [0.959, 6.082, 19.049], [4.956, 2.521, 20.288]]}, "structure_after_r2SCAN": {"cell_angstrom": [10.5, 10.5, 30.0], "elements": "O O O O O O O O O O Si O O Si O Si O Si Si Si O O Si O Si Si O O O O O O O O O Si Si Si Si O O O O Si Si Si Si O O O O O O Si O Si Si Si O Si Si O O O Si O O O O O O O O O Hf O O Hf O O O O Hf Hf O Hf Hf O O O O O O O Hf Hf Hf O O O Hf O O O O Hf O O O O O Hf Hf O O O O Hf O O O Hf Hf O O Hf Hf O O O Hf O Hf O O Hf Hf O Hf O Hf O O O O O O O O Pa Pa O O O O O Pa Pa O O O O O Eu O Pa Pa Eu O O", "tags": "11111101011001100110110011000111111010000000110010101101010001010100000021221212222211112112111112211221111222121222221121212211222221111121221111111111111111111111111111", "positions_angstrom": [[2.118, 5.624, 12.115], [4.611, 7.327, 13.362], [9.77, 10.152, 11.124], [1.52, 0.567, 10.047], [9.97, 4.49, 11.13], [0.406, 2.217, 11.578], [4.453, 9.65, 6.976], [9.373, 6.356, 16.457], [8.537, 1.467, 6.528], [8.854, 6.773, 11.141], [3.246, 4.626, 11.559], [7.376, 3.233, 5.215], [0.946, 4.693, 7.216], [3.523, 3.085, 14.017], [5.618, 10.407, 10.621], [6.876, 3.673, 9.138], [5.668, 2.308, 6.74], [5.312, 0.077, 12.183], [1.608, 2.17, 10.502], [7.638, 4.477, 6.256], [7.531, 4.697, 10.187], [6.954, 2.12, 9.669], [7.037, 1.801, 6.0], [3.736, 7.984, 9.035], [2.58, 0.163, 13.511], [0.048, 10.35, 9.724], [4.227, 7.091, 6.628], [0.634, 2.072, 6.808], [2.06, 8.692, 7.11], [9.74, 0.368, 13.828], [4.132, 4.052, 12.841], [4.07, 5.586, 10.483], [5.601, 1.578, 12.583], [8.49, 2.853, 12.656], [4.792, 2.718, 14.956], [10.15, 5.696, 7.24], [8.908, 7.079, 12.73], [1.544, 3.213, 7.546], [5.978, 0.838, 9.387], [6.539, 0.26, 5.623], [0.088, 8.867, 8.942], [5.784, 6.479, 8.605], [7.687, 3.846, 7.754], [4.573, 2.698, 7.866], [5.895, 7.847, 12.601], [4.777, 6.9, 9.808], [0.469, 8.68, 7.36], [9.09, 5.178, 6.115], [5.663, 7.599, 10.995], [5.279, 3.87, 8.78], [6.258, 9.448, 12.872], [10.352, 9.984, 6.584], [2.834, 3.102, 11.062], [10.23, 9.92, 12.676], [9.738, 0.863, 8.715], [9.992, 3.354, 12.307], [5.798, 6.813, 6.998], [8.999, 5.427, 10.246], [4.536, 1.378, 8.821], [9.944, 0.983, 7.114], [3.575, 8.362, 7.446], [4.28, 7.903, 17.625], [6.461, 5.6, 6.169], [2.63, 3.942, 15.034], [6.073, 9.755, 6.839], [3.795, 10.104, 12.561], [9.519, 5.755, 8.733], [6.605, 8.215, 6.687], [3.15, 3.108, 7.205], [6.627, 10.364, 8.255], [1.504, 2.949, 9.133], [10.481, 7.232, 6.843], [4.272, 1.48, 22.8], [2.493, 9.975, 14.954], [0.77, 8.201, 24.19], [0.767, 9.455, 22.606], [8.74, 2.101, 17.39], [6.018, 5.617, 23.089], [8.1, 3.901, 15.53], [0.772, 6.73, 22.802], [6.018, 4.242, 24.56], [7.766, 9.457, 22.607], [9.519, 5.618, 23.089], [4.271, 2.95, 24.191], [7.738, 0.06, 19.145], [0.744, 4.653, 20.288], [7.578, 5.954, 15.192], [9.49, 5.494, 21.008], [7.769, 6.733, 22.799], [7.351, 7.354, 13.239], [6.071, 5.122, 21.005], [0.772, 4.204, 22.61], [4.409, 5.601, 18.824], [5.945, 0.061, 20.926], [2.595, 6.831, 18.501], [0.816, 9.725, 20.466], [5.837, 1.214, 19.118], [2.521, 1.802, 24.617], [2.519, 4.243, 24.568], [8.939, 9.465, 16.529], [7.931, 4.302, 20.518], [9.515, 1.804, 24.617], [2.521, 7.054, 24.617], [5.766, 8.088, 20.083], [1.463, 8.218, 17.5], [6.052, 6.792, 18.049], [9.702, 8.438, 20.003], [6.019, 9.494, 24.565], [7.77, 1.485, 22.791], [4.27, 6.732, 22.798], [2.526, 0.118, 21.05], [9.517, 0.367, 23.09], [4.256, 4.374, 20.489], [6.018, 7.051, 24.616], [9.519, 7.053, 24.615], [4.275, 9.456, 22.604], [4.266, 4.205, 22.608], [2.519, 0.368, 23.089], [2.495, 8.235, 20.044], [0.511, 3.558, 16.503], [0.768, 1.48, 22.806], [4.145, 9.305, 20.554], [4.271, 8.201, 24.189], [5.018, 9.594, 15.269], [2.52, 9.494, 24.558], [7.769, 2.951, 24.186], [7.301, 3.616, 17.473], [5.542, 2.778, 17.613], [7.769, 4.209, 22.604], [6.024, 1.8, 24.614], [7.768, 8.202, 24.19], [9.518, 4.245, 24.561], [6.022, 0.365, 23.089], [2.529, 5.421, 20.988], [2.309, 3.735, 19.093], [7.575, 9.05, 20.358], [9.319, 1.384, 19.2], [2.462, 5.469, 16.965], [0.769, 2.953, 24.194], [5.905, 0.127, 17.286], [2.52, 5.615, 23.094], [9.514, 9.495, 24.562], [6.801, 7.64, 16.137], [7.525, 5.164, 18.771], [1.474, 6.896, 14.705], [7.401, 2.601, 19.539], [9.874, 3.193, 19.964], [9.643, 0.36, 21.024], [9.273, 5.959, 13.823], [7.055, 9.786, 15.687], [3.302, 3.509, 17.238], [4.124, 10.457, 18.935], [7.415, 1.317, 14.984], [6.262, 5.281, 16.657], [2.66, 1.77, 13.544], [7.742, 7.84, 18.606], [3.682, 9.919, 16.847], [9.83, 7.913, 17.884], [0.361, 0.17, 18.771], [3.004, 1.502, 16.922], [0.142, 3.615, 13.773], [1.388, 9.887, 12.664], [6.519, 5.009, 13.791], [2.505, 7.598, 12.995], [9.865, 8.351, 12.963], [6.667, 2.994, 13.803], [0.696, 5.206, 15.384], [9.667, 2.029, 15.328], [0.673, 6.151, 18.933], [4.651, 2.562, 20.026]]}, "run_times": ["melt and quench of 2 cells with the learned potential PET-MAD, 64 runs (170 atoms): 2,748 to 5,863 s each on 4 vCPUs (AMD EPYC, Intel Xeon).", "r²SCAN relaxation in VASP, 128 runs (170 atoms): 1,240 to 6,112 s each on 16 vCPUs (AMD EPYC, Intel Xeon).", "HSE06 single point in VASP, 4 runs (170 atoms): 1,778 to 3,280 s each on 16 vCPUs (AMD EPYC)."]}